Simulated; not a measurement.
{"formula": "LaBePuN3", "space_group": "P-1", "property": "electric field gradients and quadrupole couplings", "method": {"name": "r²SCAN", "program": "dft", "known_error": "In our tests on 74 crystals, none a known magnet or with a U, 83 quadrupole couplings lay typically 10% from the measured ones, but small ones can be far off, and in four salts with nearly degenerate d orbitals Fe's Mössbauer splittings were mostly 1.6 to 3 times too large."}, "notes": ["The gradients are for atoms at rest. Vzz is the tensor's principal value of largest size. A coupling is the size of eQVzz/h, for the isotope's tabulated quadrupole moment Q (Stone, IAEA, INDC(NDS)-0833, 2021). A site's number counts its element's sites in the structure's order.", "Spin–orbit coupling is left out, which can move the gradients at and beside Pu. In our tests it moved some heavy elements' by next to nothing, and Bi's in Bi₂Se₃ by over half.", "The gradients are those of the magnetic state, whose order, uneven filling of the orbitals or slight distortion can give a site a gradient or an asymmetry that the structure's symmetry forbids. Where it makes a site's atoms differ, the largest is given. An NQR line leaves out the hyperfine field of that order, which would split it.", "The remaining notes are on the crystal's structure and ground state.", "A partly filled 5f shell has several states in r²SCAN, and a calculation can end in one that is up to 0.1 eV per atom above the lowest, with another gap and another ranking of the magnetic orders. An order of the 5f electrons can distort a crystal far more here than it really does: in our tests it strained a cubic one by 3.5%.", "r²SCAN puts the filled 5f levels of plutonium too high and the empty ones too low, so the real gap may be much wider than r²SCAN's.", "The ground state's two gaps alone don't show whether spin–orbit coupling has inverted the bands.", "With spin–orbit coupling a gap in r²SCAN is usually too narrow, unless the bands are inverted, so it needn't be nearer the real one than the gap without.", "r²SCAN can choose the wrong magnetic order, or give one to a crystal that really has none."], "caution": "Some of these results are doubtful; see the notes after them.", "structure": {"cell": {"a": 6.942, "b": 6.985, "c": 7.391, "alpha": 88.45, "beta": 77.57, "gamma": 87.32}, "sites": [["La", "2i", 0.2243, 0.349, 0.3146], ["La", "2i", 0.2262, 0.8474, 0.3141], ["Be", "2i", 0.3886, 0.0923, 0.5618], ["Be", "2i", 0.3891, 0.5908, 0.5624], ["Pu", "2i", 0.181, 0.3739, 0.8407], ["Pu", "2i", 0.1814, 0.8741, 0.8398], ["N", "2i", 0.149, 0.1147, 0.0708], ["N", "2i", 0.1496, 0.134, 0.6274], ["N", "2i", 0.15, 0.6297, 0.6272], ["N", "2i", 0.1507, 0.6153, 0.0684], ["N", "2i", 0.4981, 0.9063, 0.661], ["N", "2i", 0.4985, 0.5931, 0.3389]], "relaxed_in": "r²SCAN", "starting_structure": "a calculated one from the Alexandria database"}, "values": {"sites": {"La1": {"Vzz_1e21_V_per_m2": -14.1, "asymmetry": 0.74, "isotope": "139La", "quadrupole_coupling_size_MHz": 70.0, "highest_NQR_line_MHz": 14.1}, "La2": {"Vzz_1e21_V_per_m2": -14.6, "asymmetry": 0.79, "isotope": "139La", "quadrupole_coupling_size_MHz": 72.8, "highest_NQR_line_MHz": 14.5}, "Be1": {"Vzz_1e21_V_per_m2": 1.0, "asymmetry": 0.23, "isotope": "9Be", "quadrupole_coupling_size_MHz": 1.27, "highest_NQR_line_MHz": 0.642}, "Be2": {"Vzz_1e21_V_per_m2": 1.0, "asymmetry": 0.2, "isotope": "9Be", "quadrupole_coupling_size_MHz": 1.29, "highest_NQR_line_MHz": 0.647}, "Pu1": {"Vzz_1e21_V_per_m2": null}, "Pu2": {"Vzz_1e21_V_per_m2": null}, "N1": {"Vzz_1e21_V_per_m2": -0.52, "asymmetry": 0.02, "Vzz_axis": "at 46° to its shortest bond (to Pu)", "isotope": "14N", "quadrupole_coupling_size_MHz": 0.258, "highest_NQR_line_MHz": 0.195}, "N2": {"Vzz_1e21_V_per_m2": -1.26, "asymmetry": 0.81, "Vzz_axis": "towards a neighbouring Be", "isotope": "14N", "quadrupole_coupling_size_MHz": 0.621, "highest_NQR_line_MHz": 0.591}, "N3": {"Vzz_1e21_V_per_m2": 1.36, "asymmetry": 0.85, "Vzz_axis": "at 87° to its shortest bond (to Be)", "isotope": "14N", "quadrupole_coupling_size_MHz": 0.673, "highest_NQR_line_MHz": 0.647}, "N4": {"Vzz_1e21_V_per_m2": 0.41, "asymmetry": 0.52, "Vzz_axis": "at 62° to its shortest bond (to Pu)", "isotope": "14N", "quadrupole_coupling_size_MHz": 0.203, "highest_NQR_line_MHz": 0.179}, "N5": {"Vzz_1e21_V_per_m2": 2.37, "asymmetry": 0.52, "Vzz_axis": "at 74° to its shortest bond (to Be)", "isotope": "14N", "quadrupole_coupling_size_MHz": 1.17, "highest_NQR_line_MHz": 1.03}, "N6": {"Vzz_1e21_V_per_m2": 2.26, "asymmetry": 0.36, "Vzz_axis": "at 75° to its shortest bond (to Be)", "isotope": "14N", "quadrupole_coupling_size_MHz": 1.12, "highest_NQR_line_MHz": 0.938}}}, "ground_state": {"method": "r²SCAN", "program": "dft", "energy_above_hull_meV_per_atom": 20, "magnetic_order": "ferromagnetic"}, "notes_on_the_results": {"notes": ["In 10²¹ V/m², Vzz comes out as −54.1 (asymmetry 0.86) at Pu1 and +46.4 (asymmetry 0.67) at Pu2. That isn't given as a value, since the f shell may be partly filled, and this calculation can't be relied on for which of its orbitals are filled.", "By Löwdin's projections, N3's p orbital along the axis of Vzz holds 1.35 electrons, and the two across it 1.39 each on average; N5's p orbital along the axis of Vzz holds 1.34 electrons, and the two across it 1.42 each on average; N6's p orbital along the axis of Vzz holds 1.35 electrons, and the two across it 1.42 each on average. These counts move charge from anions to cations, so they compare only between sites with like neighbours, and to about 0.03 electron. In our tests an imbalance of under 0.2 electron followed the gradient poorly.", "Where the asymmetry is near 1, Vzz's sign and axis say little.", "The remaining notes are on the crystal's structure and ground state.", "The crystal's relaxation began in space group P2_1/m with 12 atoms in the primitive cell, and didn't keep that symmetry.", "The ground state's moments on plutonium are the spins alone, without the orbital moments that spin–orbit coupling brings. The real moments on plutonium, and their order, may be quite different, or they may vanish."]}, "run_times": {"this_property": ["r²SCAN single point with electric field gradients (48 atoms, 144 k-points, spin-polarised): 22 min on 16 vCPUs (Intel Xeon).", "r²SCAN single point (48 atoms, 144 k-points, spin-polarised): 12 min on 16 vCPUs (AMD EPYC).", "Together these used 9.2 vCPU-hours."]}}